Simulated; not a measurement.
{"formula": "Rb2OsCl6", "space_group": "I4/mmm", "property": "altermagnetism and spin splitting", "method": {"name": "r²SCAN+rVV10", "program": "dft", "known_error": "Its classing of a given order agreed with a second analysis for all 137 antiferromagnets in our tests, so it is as sure as the calculated order and structure."}, "notes": ["In the calculated order, spins are opposed in all of the Os–Os pairs at 6.88 Å and in none at 7.10 Å. The real crystal's pattern can be another.", "The values leave out spin–orbit coupling.", "The remaining notes are on the crystal's structure and ground state.", "The ground state's two gaps alone don't show whether spin–orbit coupling has inverted the bands.", "Without a U, the gap in r²SCAN+rVV10 of a compound with moments on an open d shell can be several times too narrow.", "With spin–orbit coupling a gap in r²SCAN+rVV10 is usually too narrow, unless the bands are inverted, so it needn't be nearer the real one than the gap without.", "The magnetic orders were compared without spin–orbit coupling, which is strong on Os, and can change which is lowest.", "r²SCAN+rVV10 can choose the wrong magnetic order, or give one to a crystal that really has none."], "caution": "The crystal's structure or ground state is in some doubt; see the notes after the results.", "structure": {"cell": {"a": 7.098, "c": 9.418}, "sites": [["Rb", "4d", 0, 0.5, 0.25], ["Os", "2a", 0, 0, 0], ["Cl", "4e", 0, 0, 0.2451], ["Cl", "8h", 0.2349, 0.2349, 0]], "relaxed_in": "r²SCAN+rVV10", "starting_structure": "a calculated one, made by putting other elements into a structure from the Materials Project or the Crystallography Open Database and relaxing it with the learned potential PET-OMat"}, "values": {"is_altermagnet": false, "largest_spin_moment_within_a_sphere_μB": 1.18}, "ground_state": {"method": "r²SCAN+rVV10", "program": "dft", "energy_above_hull_meV_per_atom": 0, "magnetic_order": "antiferromagnetic"}, "notes_on_the_results": {"notes": ["It isn't an altermagnet, since a translation takes one spin's atoms to the other's, which makes the two spins' bands the same at every k-point. None of the orders that were searched is one.", "The remaining notes are on the crystal's structure and ground state.", "The crystal's relaxation began in space group Fm-3m with 9 atoms in the primitive cell, and didn't keep that symmetry.", "By the formula's charges, its Os has four 5d electrons, and in an octahedron spin–orbit coupling usually leaves such an ion with no moment (J = 0). So the real crystal may well have no moments on Os, and no order of them. In our tests K₂OsBr₆ and Ba₂YIrO₆ kept their moments even with the coupling, though both are really non-magnetic (Warzanowski et al., doi:10.1103/PhysRevB.108.125120, 2023; and Hammerath et al., arXiv:1707.06027, 2017)."]}}